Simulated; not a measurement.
{"formula": "Ba2CuMoO6", "space_group": "C2/m", "property": "band gap and magnetic moments under pressure", "method": {"name": "r²SCAN, from cells of slightly less and more volume with the shape and atoms relaxed, at 0 K", "program": "dft", "known_error": "In our tests of r²SCAN on nine mostly stiff crystals without moments, the gap's dE/d ln V was on average 1.0 eV from the measured one and its dE/dP 7 meV per GPa, though a soft crystal's error per GPa can be many times that, and those tests say nothing of a magnet's slopes."}, "notes": ["The remaining notes are on the crystal's structure and ground state.", "r²SCAN can choose the wrong magnetic order, or give one to a crystal that really has none."], "caution": "Some of these results are doubtful; see the notes after them.", "values": {"gap_slope_with_pressure_meV_per_GPa": null, "gap_slope_with_log_volume_eV": null, "least_direct_gap_slope_with_log_volume_eV": null, "log_moment_slope_with_log_volume": 0.06, "hydrostatic_bulk_modulus_GPa": 108}, "structure": {"cell": {"a": 10.196, "b": 5.686, "c": 9.997, "beta": 107.96}, "sites": [["Ba", "4i", 0.1293, 0, 0.3786], ["Ba", "4i", 0.2837, 0, 0.8526], ["Cu", "4i", 0.4051, 0, 0.217], ["Mo", "2a", 0, 0, 0], ["Mo", "2d", 0, 0.5, 0.5], ["O", "4i", 0.1844, 0, 0.1238], ["O", "4i", 0.365, 0, 0.5968], ["O", "8j", 0.0485, 0.2423, 0.8887], ["O", "8j", 0.105, 0.2679, 0.631]], "relaxed_in": "r²SCAN", "starting_structure": "a calculated one from the Alexandria database"}, "ground_state": {"method": "r²SCAN", "program": "dft", "energy_above_hull_meV_per_atom": 44, "band_gap_eV": 1.1, "magnetic_order": "antiferromagnetic"}, "notes_on_the_results": {"notes": ["With 2% less and more volume (steps of 0.02 in ln V), and the shape and atoms relaxed, in the same magnetic order, the pressure changes by +2.31 and −2.03 GPa, which is a bulk modulus of 108 GPa. Each 1% of volume changes a by 0.40%, b by 0.26% and c by 0.35%, and the angles too.", "The r²SCAN gap changes by −51 meV when squeezed and by +59 meV when stretched. Those make no single slope. The squeezed side alone gives a dE/d ln V of 2.53 eV and the stretched side 2.95, and neither counts as a result.", "The least direct gap changes by −46 meV when squeezed and by +56 meV when stretched. Those make no single slope. The squeezed side alone gives a dE/d ln V of 2.29 eV and the stretched side 2.79, and neither counts as a result.", "The integral of the spin density's size, which is 0.11 μB per atom, changes by −0.12% when squeezed and by +0.13% when stretched, so d ln m/d ln V is 0.06.", "The remaining notes are on the crystal's structure and ground state.", "The crystal's relaxation began in space group R-3m with 20 atoms in the primitive cell, and didn't keep that symmetry.", "Against the structure on which the magnetic orders were first compared, the lowest one's relaxation strains the crystal by up to 3.0% and shifts atoms by up to 0.26 Å.", "Without a U, the gap in r²SCAN of a compound with moments on an open d shell can be several times too narrow."]}, "run_times": {"this_property": ["r²SCAN relaxation in a fixed cell, 9 runs (40 atoms, 80 k-points, spin-polarised): from 2.2 min (7 steps) to 7.1 min (5 steps) on 16 vCPUs, summing to 43 min.", "r²SCAN single point, 3 runs (20 atoms, 160 k-points, spin-polarised): 16 to 56 s each on 16 vCPUs, summing to 2.1 min.", "r²SCAN single point with band energies, 3 runs (20 atoms, 160 k-points, spin-polarised): from 23 s (bands at 43 k-points) to 83 s (bands at 44 k-points) on 16 vCPUs, summing to 2.2 min.", "Together these used 13 vCPU-hours."]}}